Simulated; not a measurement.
{"formula": "Ag5BiTe4", "space_group": "Pmmn", "property": "refractive index and optical absorption", "method": {"name": "r²SCAN+rVV10 by independent particles, moved to HSE06's gap, without excitons, local fields, phonons or spin–orbit coupling", "program": "dft", "known_error": "In our tests on 54 crystals with direct gaps over 1.2 eV, it missed the refractive index measured below the gap by 3% on average, while Abbe numbers were about a quarter too high, and absorption near the edge was often only half the measured."}, "notes": ["If p, d or f levels of Bi and Te form a band edge, spin–orbit coupling mixes them, which can brighten a weak or forbidden transition, though not one that parity forbids, and can shrink the spread between polarisations.", "The onsets share the error of HSE06's gap. In our tests on 80 compounds of Cu or Ag, HSE06 missed the measured gap by 0.35 eV on average, and was usually too narrow.", "The remaining notes are on the crystal's structure and ground state.", "The ground state's band edges weren't searched for again with spin–orbit coupling, so its gap with that may be too wide. The ground state's two gaps alone don't show whether spin–orbit coupling has inverted the bands.", "r²SCAN+rVV10 puts Cu's and Ag's filled d levels too high, so such a compound's gap is typically 0.6 to 1.1 eV too narrow, and can close."], "caution": "Some of these results are doubtful; see the notes after them.", "structure": {"origin_choice": 2, "cell": {"a": 11.343, "b": 10.039, "c": 4.548}, "sites": [["Ag", "2a", 0.25, 0.25, 0.1146], ["Ag", "8g", 0.0636, 0.0503, 0.2414], ["Bi", "2b", 0.25, 0.75, 0.6389], ["Te", "4e", 0.25, 0.0572, 0.6252], ["Te", "4f", 0.5542, 0.25, 0.9254]], "relaxed_in": "r²SCAN+rVV10", "starting_structure": "a calculated one from the Alexandria database"}, "values": {"refractive_index_at_long_wavelengths": 4.12, "electronic_permittivity": 17.0, "refractive_index_at_589_nm": 4.72, "refractive_index_at_589_nm_by_polarisation": {"along a": 5.11, "along b": 4.96, "along c": 4.45}, "birefringence_at_long_wavelengths": 0.967, "birefringence_at_589_nm": 0.66, "abbe_number": null, "onset_of_direct_absorption_at_1_per_μm_eV": 0.68, "onset_above_band_gap_eV": 0.28, "onset_of_direct_absorption_at_10_per_μm_eV": 1.56, "direct_absorption_at_589_nm_per_μm": 44, "efficiency_of_an_ideal_solar_cell_0.5_μm_thick_by_direct_absorption_percent": 7.7}, "ground_state": {"method": "r²SCAN+rVV10", "program": "dft", "energy_above_hull_meV_per_atom": 41, "magnetic_order": "none"}, "notes_on_the_results": {"notes": ["Every transition is moved up by 0.32 eV, which makes the least direct gap 0.66 eV, as in HSE06. The band gap in HSE06 is 0.40 eV, and without phonons nothing is absorbed between the two.", "The transition across r²SCAN+rVV10's least direct gap, at Γ, is weak: its Kane energy 2|p|²/m is 0.91 eV, as a mean over polarisations (0.00 along a, 2.7 along b and 0.00 along c). The first transition at that point whose mean Kane energy is 1 eV or more lies 0.73 eV higher.", "Some polarisation reaches 1 per μm at 0.66 eV, and at 1.34 eV all of them do, a spread of 0.68 eV. By axis, it is first reached at 1.34 eV along a, 0.66 eV along b and 1.16 eV along c.", "Up to 8 eV, the mean ε₂, smoothed by 0.1 eV, has a peak of 22 at 2.4 eV.", "Light of 589 nm lies above the direct gap, so the index there is the real part of a complex one, which we haven't tested and which can change fast with the wavelength. The mean index doesn't rise from 656 nm to 486, where it is 5.32 and 3.94, so it has no Abbe number.", "Sunlight (AM1.5G) offers 67.0 mA/cm² above the band gap of 0.40 eV, of which a film 500 nm thick on a mirror, with no reflection at its front, absorbs 55.8 by direct transitions. With only the radiative loss of a perfect absorber with that gap, a film's efficiency would be 7.7%.", "Spin–orbit coupling, which is left out, narrows the band gap by 0.05 eV, but hardly changes the least direct one.", "Spin–orbit coupling may invert these bands, which would make this spectrum's edge false.", "The remaining notes are on the crystal's structure and ground state.", "The crystal's relaxation moved far from the starting structure."]}, "run_times": {"this_property": ["HSE06 single point with band energies, 2 runs (20 atoms, 32 k-points): 64 s (bands at 3 k-points) and 66 s (bands at 4 k-points) on 32 vCPUs (AMD EPYC).", "HSE06 single point (20 atoms, 32 k-points): 2.0 min on 32 vCPUs (AMD EPYC).", "r²SCAN+rVV10 single point with independent-particle optics (20 atoms, 72 k-points, 36-point k-mesh for the optics, 268 bands, k·p interpolation between the k-points): 31 s on 16 vCPUs (AMD EPYC).", "r²SCAN+rVV10 single point with independent-particle optics (20 atoms, 72 k-points, 1 k-point for the optics, 26 empty bands): 49 s on 16 vCPUs (Intel Xeon).", "Together these used 2.6 vCPU-hours."]}}